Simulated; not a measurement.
{"formula": "CaNiP2O7", "space_group": "P-1", "property": "surface energy and band edges", "of": {"face": "(1 0 1)", "termination": "O, with Ni at 0.20 Å beneath it as cut"}, "method": {"name": "r²SCAN+U (U = 2.4 eV on Ni) on a slab, with HSE06 for the band edges that are marked so", "program": "dft", "known_error": "Magnets with a gap are untested, and on ten faces of other crystals ionisation energies were on average 0.8 eV too low in r²SCAN and 0.4 eV off in HSE06, and up to 1.7 and 1.1 too low. No slab in those tests had a U."}, "notes": ["The slab was started in the crystal's magnetic order, and no other was tried at the face.", "The band edges are the crystal's own, and leave out the face's states in the gap.", "The moments are sizes, for each element's outermost atoms, however deep those lie. Each is within a sphere whose radius is about 0.4 of its atom's shortest bond, so a change in that bond at the face changes the value by that alone.", "The cut breaks 7.2 Ca–O (2.37 to 2.64 Å) and 7.2 Ni–O (2.10 to 2.20 Å) bonds per nm², for the two new faces together.", "With a U, the d or f electrons at a face may have several states, and no other was sought.", "The slab is bare and stoichiometric. A learned potential (PET-OMat) chose its cut and starting positions, from which r²SCAN+U relaxed it, with its middle held. A reconstruction may have been missed.", "The remaining notes are on the crystal's structure and ground state.", "In our tests on oxides of divalent Mn or Ni, the gap in r²SCAN with a U was mostly too narrow, by up to 1.8 eV.", "r²SCAN+U can choose the wrong magnetic order, or give one to a crystal that really has none."], "caution": "The crystal's structure or ground state is in some doubt; see the notes after the results.", "values": {"surface_energy_J_per_m2": 0.49, "ionisation_energy_eV": 7.95, "electron_affinity_eV": 3.74, "ionisation_energy_hse06_eV": 8.74, "electron_affinity_hse06_eV": 3.24, "gap_at_face_eV": 3.54, "filled_surface_states_above_valence_top_eV": 0.4, "empty_surface_states_below_conduction_bottom_eV": 0.27, "tensile_surface_stress_averaged_over_directions_N_per_m": 0.1, "outer_atoms_move_out_from_slab_middle_A": {"O": 0.04}, "moment_within_spheres_of_topmost_atoms_μB": {"Ni": 1.68}, "their_moment_within_spheres_in_the_crystal_μB": {"Ni": 1.74}}, "structure": {"cell": {"a": 6.498, "b": 6.474, "c": 6.453, "alpha": 80.73, "beta": 83.99, "gamma": 68.14}, "sites": [["Ca", "2i", 0.2562, 0.2799, 0.4102], ["Ni", "2i", 0.2179, 0.9071, 0.8596], ["P", "2i", 0.2396, 0.7896, 0.3663], ["P", "2i", 0.3409, 0.3603, 0.8889], ["O", "2i", 0.1259, 0.9612, 0.1814], ["O", "2i", 0.1092, 0.6504, 0.473], ["O", "2i", 0.1884, 0.596, 0.9135], ["O", "2i", 0.25, 0.2212, 0.783], ["O", "2i", 0.3156, 0.8988, 0.5229], ["O", "2i", 0.4522, 0.2296, 0.0914], ["O", "2i", 0.459, 0.6075, 0.2756]], "relaxed_in": "r²SCAN+U (U = 2.4 eV on Ni)", "starting_structure": "a calculated one from the Materials Project", "slab": {"atoms": 220, "thickness_A": 22.4, "surface_cell": {"a": 9.96, "b": 11.61, "gamma": 73.3}}}, "ground_state": {"method": "r²SCAN+U", "program": "dft", "energy_above_hull_meV_per_atom": 6, "magnetic_order": "antiferromagnetic"}, "notes_on_the_results": {"notes": ["The remaining notes are on the crystal's structure and ground state.", "The crystal's relaxation moved far from the starting structure."]}, "run_times": {"this_property": ["The learned potential PET-OMat, first guess at the structure, which DFT may not use (44 atoms): 19 s on 4 vCPUs (AMD EPYC).", "The learned potential PET-OMat, screening and relaxations of candidate slabs, 4 runs: from 4.0 min (at most 96 atoms, 1 face) to 17 min (at most 200 atoms, 9 faces) on 16 vCPUs (AMD EPYC), summing to 35 min.", "r²SCAN+U relaxation in a fixed cell, 6 runs (spin-polarised, cell with vacuum): from 68 s (88 atoms, 4 k-points, 6 steps) to 5.1 min (220 atoms, 4 k-points, 6 steps) on 16 vCPUs (AMD EPYC), summing to 17 min.", "r²SCAN+U single point, 12 runs (spin-polarised): from 29 s (88 atoms, 2 k-points, cell with vacuum) to 4.9 min (220 atoms, 6 k-points, cell with vacuum) on 16 vCPUs (AMD EPYC), summing to 18 min.", "r²SCAN+U single point with band energies, 5 runs (spin-polarised): from 16 s (44 atoms, 12 k-points, bands at 1 k-point) to 11 min (220 atoms, 6 k-points, bands at 14 k-points, cell with vacuum) on 16 vCPUs (AMD EPYC), summing to 21 min.", "HSE06 single point with band energies (44 atoms, 12 k-points, bands at 3 k-points, spin-polarised): 90 s on 16 vCPUs (AMD EPYC).", "HSE06 single point, 3 runs (spin-polarised, cell with vacuum): from 3.2 min (88 atoms, 2 k-points) to 13 min (132 atoms, 4 k-points) on 16 vCPUs (AMD EPYC), summing to 22 min.", "Together these used 30 vCPU-hours.", "These runs were for 3 cuts of its faces together."]}}